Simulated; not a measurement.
{"formula": "ZnMoTeO6", "space_group": "P2_12_12", "property": "point defect", "of": {"defect": "F on O's site", "site": ["O", "4c", 0.2238, 0.6745, 0.1072]}, "method": {"name": "r²SCAN+rVV10 supercell at one k-point, searched from several starting structures in PBEsol, corrected for its size, and set against HSE06's band edges", "program": "VASP 6.6.1, with our DFT code for the band edges and the permittivity, and pydefect 0.10.1 for the correction", "known_error": "Twenty donors' levels were 0.15 eV from measured ones on average, but the seven deeper than 0.1 eV were 0.4 off and the worst 1.4; formation energies were 0.5 eV off for Schottky and Frenkel pairs, nearly all in halides, and a like calculation of neutral oxygen vacancies was 0.8 eV off."}, "notes": ["Charges from +1 to −1 were calculated, in a supercell of 72 atoms whose images lie 10.3 Å apart. There, at one mean-value k-point, away from Γ, VASP relaxed 14 defect structures with PBEsol, and then, with r²SCAN+rVV10, the best at each charge that the defect held. A relaxation stops, often at its first step in the second functional, once it is predicted to gain under 4 meV more in the first or 8 meV in the second, and that gain is counted. One that runs out of steps may have up to 50 meV left. The size correction (after Kumagai and Oba) uses a static permittivity of 7 to 23 by axis. Of three sites it is on the one that is lowest at a charge of +1, by 0.14 and 0.48 eV in PBEsol. Its other charges were started only there, and on another site its levels may differ.", "The remaining notes are on the crystal's structure and ground state.", "In a wide-gap oxide of Ti, V, Nb, Ta, Mo or W, the gap in r²SCAN+rVV10 is typically 0 to 15% below the measured edge of absorption, by our tests."], "caution": "Some of these results are doubtful; see the notes after them.", "values": {"host_band_gap_eV": 4.13, "stable_charges": [1, 0, -1], "transition_levels": [{"charges": "+1/0", "above_valence_band_eV": 3.32, "below_conduction_band_eV": 0.81, "kind": "electron localised at the defect"}, {"charges": "0/-1", "above_valence_band_eV": 3.35, "below_conduction_band_eV": 0.78}], "formation_energy_with_fermi_level_at_valence_band_top_eV": {"+1": -1.85, "0": 1.47, "-1": 4.82}, "formation_energy_with_fermi_level_in_mid_gap_eV": 0.21, "growth_for_these_energies": {"favours_the_defect": "most", "chemical_potentials_from_elements_at_0_K_eV": {"F": -2.96, "O": -1.68}, "in_equilibrium_with": ["the phases into which the crystal would decompose, in its place", "elemental Te", "solid TeO₂ from the Materials Project", "solid Te₂O₃F₂ from the Materials Project"]}, "unpaired_electrons": {"+1": 0, "0": 1, "-1": 0}, "capture_of_a_carrier": {"charge_before": 0, "captures": "hole", "zero_phonon_line_eV": 3.32, "relaxation_energy_eV": 0.98, "mean_phonon_energy_meV": 70, "huang_rhys_factor": 14.1, "classical_barrier_to_nonradiative_capture_eV": 1.39, "emission_peak_if_radiative_eV": 2.34, "emission_width_at_300_K_eV": 0.66}}, "structure": {"cell": {"a": 5.019, "b": 5.241, "c": 8.812}, "sites": [["Zn", "2a", 0, 0, 0.0237], ["Mo", "2b", 0, 0.5, 0.6892], ["Te", "2b", 0, 0.5, 0.2478], ["O", "4c", 0.1523, 0.2845, 0.5721], ["O", "4c", 0.2238, 0.6745, 0.1072], ["O", "4c", 0.2367, 0.1772, 0.2068]], "relaxed_in": "r²SCAN+rVV10", "starting_structure": "a measured one from the Crystallography Open Database"}, "ground_state": {"method": "r²SCAN+rVV10", "program": "our DFT code", "energy_above_hull_meV_per_atom": 13, "magnetic_order": "none"}, "notes_on_the_results": {"notes": ["Aligned by the mean electrostatic potential, HSE06's valence-band top lies 0.55 eV below r²SCAN+rVV10's, and its conduction-band bottom 0.33 eV above r²SCAN+rVV10's, whose gap is 3.25 eV with the supercell's settings. These values leave out spin–orbit coupling, which narrows the ground state's gap by 0.03 eV. Unless it is said below, a deep level stays put while those edges move, so its depth changes by that edge's shift.", "At the level (+1/0) the electron is localised on a single Mo (one with 4 O neighbours). Its energy is taken from the orbital that it fills, in the distorted cell with that orbital empty, since r²SCAN would spread it out, and moves with the conduction-band bottom from r²SCAN to HSE06.", "At a charge of +1, it has 1 Te at 2.10 Å and 2 Zn at 2.19 to 2.45 Å, where O had 1 Te at 1.91 Å and 2 Zn at 2.02 to 2.17 Å. At a charge of −1, it has 2 Zn at 2.03 to 2.24 Å, 1 Mo at 2.23 Å and 1 O at 2.39 Å, where O had 1 Te at 1.91 Å and 2 Zn at 2.02 to 2.17 Å (of which 1 Te is now 2.87 Å away), and lies 1.1 Å off the site. At a charge of 0 the defect has the localised electron. 65% of its orbital is on one Mo, with 7% on one O nearby. The Mo's 4 bonds to O, of 1.70 to 1.87 Å, lengthen by between 0.03 and 0.09 Å.", "These energies put the crystal 13 meV per atom above its competing phases of other formulas, which is within the functional's error, so it is taken as level with them, which narrows the chemical potentials' range or fixes them.", "At a charge of 0 the defect can capture a hole from the valence-band top, which frees 3.32 eV. The atoms then move, by 2.3 amu^½ Å in mass-weighted distance, and give 0.98 eV to phonons, so the emission peaks at 2.34 eV. Of that relaxation, 0.30 eV is the correction for the cell's size, mostly for the ions' polarisation beyond it. The motion and its forces are only those within the cell. By the forces that set off that motion, the phonons' mean energy is 70 meV, and so the Huang–Rhys factor is 14. That makes the band 0.62 eV wide at half its height in the cold, and 0.66 eV at 300 K. The two states' parabolas cross 1.4 eV up, which is the classical barrier to capture without light. Any error in HSE06's gap passes into these energies. Stiff modes rule the phonons' mean energy, so the Huang–Rhys factor is a lower bound. The hole is taken from its band's edge, though by this method it first traps itself in this crystal, by 0.52 eV, which would lower the zero-phonon line by as much. In our tests in GaN, this method's emission peaks were 0.15 to 0.9 eV too low.", "By this method an electron also traps itself in the perfect crystal, by 0.55 eV, so no more than the rest of its depth binds it to the defect.", "F₂ and O₂ are taken as no richer than at 1000 K and 1 bar, and all else is at 0 K. With the Fermi level less than 1.85 eV above the valence-band top its energy is below zero, so it would form until it had pushed the Fermi level back.", "The charge 0 is stable by only 0.01 eV, which is within this method's error, so it may not be stable at all. Only the nearest neighbours are listed, so longer bonds may be left out. In such a compound of Mo, HSE06's gap may be too wide as well as too narrow, and the levels' depths err with it. The edges' error also passes into the formation energies of charged states, and of those with a shallow or localised carrier."]}, "run_times": {"this_property": ["Our DFT code, r²SCAN single point, 2 runs (18 atoms): 11 s (48 k-points) and 30 s (150 k-points) on 4 vCPUs (Intel Xeon 6975P-C).", "Our DFT code, r²SCAN single point with band energies (18 atoms, 48 k-points, bands at 71 k-points): 10 s on 16 vCPUs (AMD EPYC).", "Our DFT code, r²SCAN single point with band energies, 3 runs (18 atoms): from 12 s (48 k-points, bands at 17 k-points) to 40 s (48 k-points, bands at 46 k-points) on 4 vCPUs (Intel Xeon), summing to 71 s.", "Our DFT code, HSE06 single point with band energies (18 atoms, 24 k-points, bands at 7 k-points): 1.7 min on 16 vCPUs (AMD EPYC).", "Our DFT code, r²SCAN DFPT Γ-point phonons, permittivity and Born charges with their ground state (18 atoms, 48 k-points, further k-points of its own for the field's response): 4.5 min on 4 vCPUs (Intel Xeon Platinum 8488C).", "pydefect, finite-size charge corrections, 16 runs: 2 to 4 s each on 4 vCPUs, summing to 37 s.", "Its runs, timed or not, include those on the perfect crystal, and any on an element, but not those behind its hull of competing phases."]}}